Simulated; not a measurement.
{"formula": "Ba3Mo2O2(PO4)4", "space_group": "P-1", "property": "orbital make-up of the electronic states", "method": {"name": "r²SCAN+U (U = 2.7 eV on Mo), with Löwdin's projections of the states", "program": "our DFT code", "known_error": "In our tests on eleven compounds of Cr to Ni, VASP's U, which acts on other orbitals than our DFT code's, gave the d states 1 to 9 points more of the valence edge, in one made the lowest empty state another band's, and moved the d states' centre up by up to 0.4 eV and the anion's p down by up to 0.6 in the five where those were compared, while another choice of orbitals often changes a share by 10 to 60% of itself."}, "notes": ["Our DFT code projects the states on free atoms' orbitals, made orthogonal by Löwdin's method, and our own script averages over energy, so counts and shares are approximate.", "A shell's centre is the mean energy of the middle 80% of its filled states, over all its element's atoms, and its marks are the means around their 10% and 90% points. Its count includes its share of the bonds, so a formally empty shell has one too.", "What a shell has below the lowest energy that is counted, as in the 2s bands of N, O and F, is left out, so its count can be short.", "Energies are from the valence-band top, and states are counted down to −12 eV, or −17 for Ba 5p. A shell may have gaps between its marks, so its centre is a mean and needn't be a level. Weight in a distant band can pull a mark far out, and the centre too.", "The U lowers the filled states of the shell that it acts on and raises the empty ones, so these figures depend on its size.", "The shares of the highest filled and the lowest empty state are means over any states that are degenerate with them. Those within 0.3 eV can differ, since a flatter band nearby can outweigh that state.", "The rest of the states lies in shells that aren't named, such as most elements' outer s, or in no orbital, as between the atoms. Most metals' empty p shells aren't projected on, so their neighbours' counts and shares take in part of that weight.", "The empty d shell of Ba is projected on for the shares, and not for the counts.", "The d shell of Ba is wide enough to take in part of the neighbours' states, so its weight in the filled states can be too high.", "These states are calculated without spin–orbit coupling, which would split Ba 5p.", "The remaining notes are on the crystal's structure and ground state.", "The gap in r²SCAN+U may be too narrow, but a U on Mo or W can also open a gap in a crystal that is really a metal.", "r²SCAN+U can choose the wrong magnetic order, or give one to a crystal that really has none.", "A U can give moments to a compound with one d electron that really has none, as it does the metal SrVO₃, and VO₂, whose ions really pair."], "caution": "The crystal's structure or ground state is in some doubt; see the notes after the results.", "structure": {"cell": {"a": 4.841, "b": 9.247, "c": 17.949, "alpha": 88.02, "beta": 88.24, "gamma": 78.39}, "sites": [["Ba", "2i", 0.0387, 0.41, 0.3471], ["Ba", "2i", 0.2781, 0.9959, 0.7491], ["Ba", "2i", 0.403, 0.5951, 0.1455], ["Mo", "2i", 0.1947, 0.2351, 0.5525], ["Mo", "2i", 0.3304, 0.7731, 0.9482], ["P", "2i", 0.1305, 0.2635, 0.178], ["P", "2i", 0.1976, 0.1539, 0.9307], ["P", "2i", 0.2595, 0.8595, 0.5651], ["P", "2i", 0.3672, 0.7119, 0.3207], ["O", "2i", -0.006, 0.7995, 0.5426], ["O", "2i", 0.0069, 0.8244, 0.877], ["O", "2i", 0.0193, 0.5768, 0.8125], ["O", "2i", 0.112, 0.8423, 0.0425], ["O", "2i", 0.158, 0.0184, 0.5911], ["O", "2i", 0.1574, 0.176, 0.2522], ["O", "2i", 0.1719, 0.6981, 0.3892], ["O", "2i", 0.192, 0.2334, 0.855], ["O", "2i", 0.2287, 0.412, 0.5342], ["O", "2i", 0.2318, 0.8146, 0.2584], ["O", "2i", 0.2955, 0.5951, 0.963], ["O", "2i", 0.3334, 0.2388, 0.9874], ["O", "2i", 0.3536, 0.9937, 0.9243], ["O", "2i", 0.3763, 0.2252, 0.6537], ["O", "2i", 0.3968, 0.7611, 0.6285], ["O", "2i", 0.438, 0.2664, 0.1481], ["O", "2i", 0.4438, 0.8616, 0.4942], ["O", "2i", 0.4729, 0.5545, 0.2935]], "relaxed_in": "r²SCAN+U (U = 2.7 eV on Mo)", "starting_structure": "a calculated one from the Materials Project"}, "values": {"filled_shells": {"Ba 5p": {"electrons_per_atom": 6.0, "centre_eV": -11.22, "lower_mark_eV": -11.3, "upper_mark_eV": -10.4}, "Mo 4d": {"electrons_per_atom": 3.5, "centre_eV": -4.65, "lower_mark_eV": -7.9, "upper_mark_eV": -0.8}, "P 3p": {"electrons_per_atom": 1.0, "centre_eV": -5.78, "lower_mark_eV": -7.5, "upper_mark_eV": -3.2}, "O 2p": {"electrons_per_atom": 5.0, "centre_eV": -3.59, "lower_mark_eV": -7.1, "upper_mark_eV": -1.5}}, "shares_within_0.3_eV_of_the_valence_band_top_percent": {"O 2p": 50, "Mo 4d": 44, "P 3p": 1, "Ba 5d": 1, "the rest": 3}, "shares_within_0.3_eV_of_the_conduction_band_bottom_percent": {"Mo 4d": 62, "O 2p": 31, "Ba 5d": 2, "P 3p": 1, "the rest": 5}, "shares_of_the_highest_filled_state_percent": {"O 2p": 53, "Mo 4d": 43, "P 3p": 1, "Ba 5d": 1, "the rest": 3}, "shares_of_the_lowest_empty_state_percent": {"Mo 4d": 62, "O 2p": 30, "P 3p": 2, "Ba 5d": 1, "the rest": 5}, "other_spins_edge_below_the_valence_band_top_eV": 1.06, "other_spins_edge_above_the_conduction_band_bottom_eV": 0.6, "top_and_bottom_have_opposite_spins": false}, "ground_state": {"method": "r²SCAN+U", "program": "our DFT code", "energy_above_hull_meV_per_atom": 0, "magnetic_order": "ferromagnetic", "kind_of_order_is_decided_in_this_method": false}, "notes_on_the_results": {"notes": ["The highest energy at which Ba 5p holds most of the states is −11.05 eV, and the next band begins 1.75 eV above that.", "The remaining notes are on the crystal's structure and ground state.", "The magnetic order is undecided, since the lowest states are too close to rank with confidence.", "The electrons with a U may settle in several states, and this is the lowest that a search found in this cell."]}, "run_times": {"this_property": ["Our DFT code, r²SCAN+U single point with density of states, 2 runs (54 atoms, 54 k-points, 288-point k-mesh for the density of states, spin-polarised): 11 to 13 min each on 16 vCPUs (AMD EPYC).", "Of these, the runs added for the analysis of the shells (methods run: r²SCAN+U) used 2.9 vCPU-hours.", "Of these, the runs added for the analysis of the band edges (methods run: r²SCAN+U) used 3.5 vCPU-hours.", "A calculation may also rest on runs that weren't added for it."]}}